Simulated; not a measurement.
{"formula": "Ti12ZnGa3", "space_group": "P4/mmm", "property": "Bader charges", "method": {"name": "r²SCAN, with Bader's analysis of the density", "program": "our DFT code", "known_error": "In our tests on over 100 crystals, our DFT code's and VASP's mean charges of an element differed by 0.01 e in the median, and by about 0.3 e at most, in perchlorates, where our DFT code's match a calculation with all the electrons."}, "notes": ["A Bader charge is not an oxidation state: in a salt it's usually smaller, and in an alloy it also counts how the atoms share the space.", "Our own script averages the atoms' charges, and gives any maximum of the density on a bond between two like atoms of a non-metal or metalloid to those atoms.", "Electrons between the atoms, as in an electride, count as an atom's unless the density has a maximum there."], "caution": "The crystal's structure or ground state is in some doubt; see the notes after the results.", "values": {"mean_charges_e": {"Ti": 0.56, "Zn": -1.58, "Ga": -1.7}, "mean_basin_volumes_Å3": {"Ti": 14.0, "Zn": 21.6, "Ga": 23.0}}, "structure": {"cell": {"a": 4.027, "c": 15.956}, "sites": [["Ti", "1a", 0, 0, 0], ["Ti", "1b", 0, 0, 0.5], ["Ti", "2g", 0, 0, 0.2494], ["Ti", "4i", 0, 0.5, 0.1252], ["Ti", "4i", 0, 0.5, 0.375], ["Zn", "1c", 0.5, 0.5, 0], ["Ga", "1d", 0.5, 0.5, 0.5], ["Ga", "2h", 0.5, 0.5, 0.2493]], "relaxed_in": "r²SCAN", "starting_structure": "a calculated one from the Alexandria database"}, "ground_state": {"method": "r²SCAN", "program": "our DFT code", "energy_above_hull_meV_per_atom": 10, "magnetic_order": "antiferromagnetic"}, "notes_on_the_results": {"notes": ["The remaining notes are on the crystal's structure and ground state.", "DFT often gives a metal weak moments that the real one lacks, so this one's may not be real."]}, "run_times": {"this_property": ["Our DFT code, r²SCAN single point with Bader charges (16 atoms, 864 k-points, spin-polarised): 2.9 min on 16 vCPUs (AMD EPYC)."]}}